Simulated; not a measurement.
{"formula": "ScRh6P4", "space_group": "P-6", "property": "surface energy and work function", "of": {"face": "(0 0 0 1)", "terminations": ["ScRh3P, with Rh3P3 at 1.84 Å beneath it as cut", "Rh3P3, with ScRh3P at 1.84 Å beneath it as cut"]}, "method": {"name": "r²SCAN on a slab", "program": "dft", "known_error": "In our r²SCAN tests, work functions were 0.2 eV too low on average and up to 0.7 (37 faces of 16 crystals), and five elements' mean surface energies within 21% of measurement; compounds' are untested."}, "notes": ["The surface stress is rough: in our test on one face of a metal, it went from 0.8 to 1.9 N/m with the mesh and the thickness.", "The cut breaks 21.5 Rh–P (2.32 to 2.74 Å), 14.3 Rh–Rh (2.80 to 2.86 Å), 7.2 Sc–P (2.87 Å), 7.2 Sc–Rh (2.98 Å) and 2.4 Sc–Sc (3.68 Å) bonds per nm², for the two new faces together.", "The slab's two sides differ, so its energy and stress are their means, and any pair of numbers is in the order of the terminations.", "The slab is bare and stoichiometric. A learned potential (PET-OMat) chose its cut and starting positions, from which r²SCAN relaxed it, with its middle held. A reconstruction may have been missed, and no other thickness was tried."], "caution": "The crystal's structure or ground state is in some doubt; see the notes after the results.", "values": {"mean_surface_energy_J_per_m2": 1.86, "work_function_eV": [4.36, 5.12], "mean_tensile_surface_stress_averaged_over_directions_N_per_m": 1.3, "outer_atoms_move_out_from_slab_middle_A": [{"Sc": -0.26, "Rh": -0.17, "P": -0.01}, {"Rh": -0.1, "P": 0.01}]}, "structure": {"cell": {"a": 6.949, "c": 3.683}, "sites": [["Sc", "1a", 0, 0, 0], ["Rh", "3j", 0.4947, 0.066, 0], ["Rh", "3k", 0.1738, 0.7842, 0.5], ["P", "1c", "1/3", "2/3", 0], ["P", "3k", 0.3649, 0.1703, 0.5]], "relaxed_in": "r²SCAN", "starting_structure": "a calculated one from the Materials Project", "slab": {"atoms": 33, "thickness_A": 11.0, "surface_cell": {"a": 6.95, "b": 6.95, "gamma": 120.0}}}, "ground_state": {"method": "r²SCAN", "program": "dft", "energy_above_hull_meV_per_atom": 46, "magnetic_order": "none"}, "notes_on_the_results": {"notes": ["The remaining notes are on the crystal's structure and ground state.", "Learned potentials relaxed some other structures of this formula and put them higher, and DFT didn't calculate them, so one may still be lower."]}, "run_times": {"this_property": ["The learned potential PET-OMat, first guess at the structure, which DFT may not use (11 atoms): 8 s on 4 vCPUs (Intel Xeon).", "The learned potential PET-OMat, screening and relaxations of candidate slabs, 3 runs (at most 112 atoms): from 28 s (1 face) to 4.8 min (12 faces) on 16 vCPUs (AMD EPYC), summing to 6.3 min.", "r²SCAN relaxation in a fixed cell, 3 runs (cell with vacuum): from 53 s (33 atoms, 36 k-points, 7 steps) to 2.0 min (55 atoms, 24 k-points, 7 steps) on 16 vCPUs (Intel Xeon), summing to 4.3 min.", "r²SCAN relaxation in a fixed cell (22 atoms, 60 k-points, cell with vacuum, 7 steps): 3.3 min on 4 vCPUs (Intel Xeon 6975P-C).", "r²SCAN single point, 5 runs: from 11 s (11 atoms, 1,152 k-points) to 4.4 min (55 atoms, 48 k-points, cell with vacuum) on 16 vCPUs, summing to 7.8 min.", "r²SCAN single point, 3 runs: from 1.8 min (11 atoms, 1,320 k-points) to 4.9 min (11 atoms, 1,344 k-points) on 4 vCPUs (Intel Xeon), summing to 8.8 min.", "Together these used 5.7 vCPU-hours.", "These runs were for 4 cuts of its faces together."]}}